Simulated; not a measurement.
{"formula": "C3H6O2", "space_group": "P2_1/c", "property": "band gap under pressure", "method": {"name": "r²SCAN+rVV10, from cells of slightly less and more volume with the shape and atoms relaxed, at 0 K", "program": "dft", "known_error": "In our tests of r²SCAN on nine mostly stiff crystals without moments, the gap's dE/d ln V was on average 1.0 eV from the measured one and its dE/dP 7 meV per GPa, though a soft crystal's error per GPa can be many times that."}, "notes": ["Its molecules, chains or layers are only weakly bound to one another, so the modulus, and any slope per GPa, is rough.", "The remaining notes are on the crystal's structure and ground state.", "In a crystal of molecules, the gap in r²SCAN+rVV10 was typically 35 to 45% narrower than by G₀W₀ in our tests."], "caution": "Some of these results are doubtful; see the notes after them.", "values": {"gap_slope_with_pressure_meV_per_GPa": -66.3, "gap_slope_with_log_volume_eV": 0.73, "least_direct_gap_slope_with_log_volume_eV": 0.34, "hydrostatic_bulk_modulus_GPa": 11.1}, "structure": {"cell": {"a": 3.803, "b": 8.885, "c": 10.681, "beta": 88.33}, "sites": [["C", "4e", 0.0683, 0.0844, 0.1431], ["C", "4e", 0.2135, 0.1849, 0.2441], ["C", "4e", 0.3308, 0.1013, 0.3569], ["H", "4e", -0.0218, 0.1522, 0.0653], ["H", "4e", 0.0166, 0.2335, 0.7776], ["H", "4e", 0.1523, 0.5171, 0.3209], ["H", "4e", 0.2682, 0.0066, 0.1065], ["H", "4e", 0.4091, 0.6201, 0.9925], ["H", "4e", 0.4339, 0.2535, 0.2092], ["O", "4e", 0.261, 0.5323, 0.8764], ["O", "4e", 0.4864, 0.6834, 0.0657]], "relaxed_in": "r²SCAN+rVV10", "starting_structure": "a measured one from the Crystallography Open Database"}, "ground_state": {"method": "r²SCAN+rVV10", "program": "dft", "energy_above_hull_meV_per_atom": 90, "band_gap_eV": 5.47, "magnetic_order": "none"}, "notes_on_the_results": {"notes": ["With 2% less and more volume (steps of 0.02 in ln V), and the shape and atoms relaxed, the pressure changes by +0.24 and −0.20 GPa, which is a bulk modulus of 11.1 GPa. Each 1% of volume changes a by 0.45%, b by 0.34% and c by 0.21%, and the angles too.", "The r²SCAN+rVV10 gap changes by −15 meV when squeezed and by +15 meV when stretched, so dE/d ln V is 0.73 eV and dE/dP is −66.3 meV per GPa.", "The least direct gap changes by −7 meV when squeezed and by +7 meV when stretched, so its dE/d ln V is 0.34 eV and its dE/dP is −30.7 meV per GPa.", "A slope of under 1 eV in the volume is within the method's error, so even its sign is unsure.", "The remaining notes are on the crystal's structure and ground state.", "Its volume ends 10% smaller than in the measured structure from which it began. The calculation leaves out thermal and zero-point expansion."]}, "run_times": {"this_property": ["r²SCAN+rVV10 relaxation in a fixed cell, 9 runs (44 atoms, 120 k-points): from 13 s (4 steps) to 57 s (7 steps) on 16 vCPUs, summing to 4.5 min.", "r²SCAN+rVV10 single point with band energies, 3 runs (44 atoms, 24 k-points, bands at 37 k-points): 9 to 23 s each on 16 vCPUs (Intel Xeon), summing to 44 s.", "Together these used 83 vCPU-minutes."]}}